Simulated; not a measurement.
{"formula": "CaZnOS", "space_group": "Cmc2_1", "property": "Raman spectrum", "method": {"name": "harmonic modes at Γ, from force constants, Born charges and Raman tensors by perturbation theory in r²SCAN, with Placzek's formula for a powder's areas at 532 nm and 300 K, off resonance", "program": "The DFT code, with our own scripts for the modes, their symmetries and their areas", "known_error": "In our tests on 40 insulators, half of 110 measured Raman lines were met within 1.4%, and nine in ten within 7%; the line of largest area was the one that is measured strongest in 8 of 10 crystals (whose spectra we took from memory), and no efficiency was set against a measured one."}, "notes": ["Strongest means of largest area. Widths aren't calculated, and a narrow line may stand taller.", "Only a few kinds of bond are examined in naming a mode's motion, so it may also stretch others.", "Stability away from Γ wasn't calculated.", "The remaining notes are on the crystal's structure and ground state.", "The gap in r²SCAN is typically 20 to 30% too narrow, by our tests."], "caution": "Some of these results are doubtful; see the notes after them.", "structure": {"cell": {"a": 3.75, "b": 13.137, "c": 5.711}, "sites": [["Ca", "4a", 0, 0.1581, 0], ["Zn", "4a", 0, 0.4357, 0.0911], ["O", "4a", 0, 0.4348, 0.4376], ["S", "4a", 0, 0.1671, 0.495]], "relaxed_in": "r²SCAN", "starting_structure": "a calculated one from the Open Quantum Materials Database"}, "values": {"lines_allowed_by_symmetry": 21, "strongest_line_cm-1": 100, "strongest_line_percent_of_area": 18, "strongest_line_efficiency_1e-9_per_cm_per_sr": 25, "total_efficiency_1e-9_per_cm_per_sr": 140, "lines": [{"frequency_cm-1": 81, "symmetry": "A1", "area_percent_of_strongest": 35, "kinetic_energy_and_motion": "Zn 43%, Ca 31%, S 20%"}, {"frequency_cm-1": 100, "symmetry": "A2", "area_percent_of_strongest": 100, "kinetic_energy_and_motion": "Zn 83%, S 16%"}, {"frequency_cm-1": 126, "symmetry": "B2", "area_percent_of_strongest": 2, "kinetic_energy_and_motion": "Ca 39%, Zn 30%, S 26%"}, {"frequency_cm-1": 127, "symmetry": "A2", "area_percent_of_strongest": 2, "kinetic_energy_and_motion": "Ca 77%, O 21%"}, {"frequency_cm-1": 153, "symmetry": "B1", "area_percent_of_strongest": 1, "kinetic_energy_and_motion": "Ca 49%, Zn 41%"}, {"frequency_cm-1": 165, "symmetry": "A1", "area_percent_of_strongest": 30, "kinetic_energy_and_motion": "Zn 52%, Ca 28%, S 15%"}, {"frequency_cm-1": 186, "symmetry": "B2", "area_percent_of_strongest": 3, "kinetic_energy_and_motion": "Ca 50%, Zn 41%"}, {"frequency_cm-1": 214, "symmetry": "A1", "area_percent_of_strongest": 94, "kinetic_energy_and_motion": "Ca 55%, S 41%"}, {"frequency_cm-1": 225, "symmetry": "B2", "area_percent_of_strongest": 6, "kinetic_energy_and_motion": "S 65%, Zn 19%, Ca 15%"}, {"frequency_cm-1": 235, "symmetry": "B1", "area_percent_of_strongest": 4, "kinetic_energy_and_motion": "S 76%, Zn 16%"}, {"frequency_cm-1": 245, "symmetry": "A2", "area_percent_of_strongest": 8, "kinetic_energy_and_motion": "S 84%, Zn 16%"}, {"frequency_cm-1": 247, "symmetry": "A1", "area_percent_of_strongest": 22, "kinetic_energy_and_motion": "Ca 46%, S 35%, Zn 18%"}, {"frequency_cm-1": 250, "symmetry": "B2", "area_percent_of_strongest": 9, "kinetic_energy_and_motion": "Ca 41%, Zn 36%, S 19%"}, {"frequency_cm-1": 274, "symmetry": "A1", "area_percent_of_strongest": 59, "kinetic_energy_and_motion": "S 59%, Zn 27%"}, {"frequency_cm-1": 274, "symmetry": "B2", "area_percent_of_strongest": 63, "kinetic_energy_and_motion": "S 58%, Ca 27%"}, {"frequency_cm-1": 364, "symmetry": "A2", "area_percent_of_strongest": 80, "kinetic_energy_and_motion": "O 79%, Ca 21%"}, {"frequency_cm-1": 372, "symmetry": "B1", "area_percent_of_strongest": 19, "kinetic_energy_and_motion": "O 80%, Ca 17%"}, {"frequency_cm-1": 390, "symmetry": "A1", "area_percent_of_strongest": 19, "kinetic_energy_and_motion": "O 83%; stretches Zn–O"}, {"frequency_cm-1": 436, "symmetry": "B2", "area_percent_of_strongest": 2, "kinetic_energy_and_motion": "O 87%; stretches Zn–O"}, {"frequency_cm-1": 540, "symmetry": "A1", "area_percent_of_strongest": 8, "kinetic_energy_and_motion": "O 90%; stretches Zn–O"}, {"frequency_cm-1": 558, "symmetry": "B2", "area_percent_of_strongest": "<1", "kinetic_energy_and_motion": "O 92%; stretches Zn–O"}], "optical_modes_by_where_symmetry_allows_them": {"Raman": "4A2", "Raman and infrared": "7A1 + 3B1 + 7B2"}, "mean_electronic_permittivity": 4.31}, "ground_state": {"method": "r²SCAN", "program": "dft", "energy_above_hull_meV_per_atom": 24, "magnetic_order": "none"}, "notes_on_the_results": {"notes": ["The line at 214 cm⁻¹ is 94% as strong as the strongest, so a small error could make them change places.", "In the vibration at 100 cm⁻¹, with the largest move of an atom taken as 0.1 Å, the first-order changes of length include −0.03 to +0.03 Å for Zn–S (2.38 Å long) and −0.05 to +0.05 Å for Ca–S (2.83 to 2.96 Å long, and changing most at 2.96).", "Polar modes are given at their transverse frequencies, with only the Raman area that is scattered within about 15 cm⁻¹ of those. Their longitudinal and oblique waves scatter at other frequencies, up to 613 cm⁻¹, and are left out of the lines, the total and the shares.", "The remaining notes are on the crystal's structure and ground state.", "Another structure of this formula, one from the Materials Project in space group P6_3mc, lies 19 meV per atom below the crystal."]}, "run_times": {"this_property": ["r²SCAN DFPT Γ-point phonons, permittivity and Born charges with their ground state (8 atoms, 72 k-points, further k-points of its own for the field's response): 49 s on 16 vCPUs (Intel Xeon).", "r²SCAN DFPT Raman tensors and χ⁽²⁾ with their ground state (8 atoms, 48 k-points, 486-point k-mesh for the density and further k-points of its own for the field's response): 3.8 min on 16 vCPUs (Intel Xeon).", "Together these used 74 vCPU-minutes."]}}